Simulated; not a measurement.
{"formula": "ZnInGa3", "space_group": "I4mm", "property": "optical response and colour of a metal", "method": {"name": "r²SCAN", "program": "dft", "known_error": "In our tests on 21 metals, its reflectance near 633 nm missed the measured one by 4 percentage points in the median, but by 19 to 28 in copper, TiN and AuAl₂, and in an earlier test by 38 in VN."}, "notes": ["The spectrum is that of independent particles, without local fields or spin–orbit coupling. The free electrons' damping isn't calculated, but taken as 0.1 eV. The transitions between bands are smeared by 0.1 eV, and their lifetimes, which would smooth peaks and dips, are left out.", "A reflectance is a flat surface's at normal incidence, and the colour is that of its mirror reflection in daylight. They and ε are means over polarisations. The film is free-standing and has that mean ε, and the sunlight is AM1.5G. The sphere is far smaller than the wavelength, and a value for a range is a mean over photon energy.", "The lowest plasmon is taken as the first energy at which ε₁ rises through zero with an ε₂ under 2, or under 5 if that zero is sharp. The strongest peak of energy loss can lie far higher. Over 8 eV ε₁ often grazes zero, so the plasmon can be many eV wide, and another zero could have counted. Its energy hasn't been tested against measurement."], "structure": {"cell": {"a": 4.111, "c": 11.499}, "sites": [["Zn", "2a", 0, 0, 0], ["In", "2a", 0, 0, 0.4003], ["Ga", "2a", 0, 0, 0.7855], ["Ga", "4b", 0, 0.5, 0.141]], "relaxed_in": "r²SCAN", "starting_structure": "a calculated one from the Alexandria database"}, "values": {"unscreened_plasma_energy_of_free_electrons_eV": 7.74, "least_unscreened_plasma_energy_over_polarisations_eV": 5.95, "polarisation_of_plasmon_and_onset": "across c", "lowest_plasmon_eV": 12.81, "interband_onset_eV": null, "reflectance_percent": {"450 nm": 84, "550 nm": 82, "633 nm": 83, "650 nm": 82}, "permittivity_at_633_nm": {"ε1": -43, "ε2": 41}, "interband_ε2": {"0.5 eV": 85, "0.75 eV": 61, "1 eV": 60, "1.25 eV": 59, "1.5 eV": 74, "2 eV": 37, "3 eV": 11, "5 eV": 2.2}, "plasmonic_quality_−ε1/ε2_at_633_nm": 1.0, "colour_CIELAB": {"L*": 93, "a*": 1, "b*": -1, "C*": 1}, "sunlight_absorbed_by_an_opaque_piece_percent": 19, "daylight_through_a_10_nm_film_percent": 8, "width_of_hyperbolic_range_eV": 0.0, "absorption_of_a_small_sphere_in_water_um2_per_um3": {"400 to 700 nm": 4.7, "700 to 1350 nm": 1.8}, "mean_interband_ε2_from_800_to_2500_nm": 64}, "ground_state": {"method": "r²SCAN", "program": "dft", "energy_above_hull_meV_per_atom": 50, "magnetic_order": "none"}, "notes_on_the_results": {"notes": ["The free electrons' plasma energy is 7.74 eV (8.5 across c and 6.0 along c). The plasmon is given for light polarised across c, where the crystal conducts best. With the transitions between bands, the lowest plasmon lies at 12.81 eV, where that polarisation's ε₁ rises through zero and ε₂, with the free electrons' part, is 0.20.", "Up to 8 eV, the mean ε₂ of the transitions between bands has a local peak of 78 at 1.6 eV. For light polarised across c, the ε₂ of the transitions between bands is already over 1 at 0.3 eV, the lowest energy that is looked at, so no onset is given. A clear window, in which it stays under 1 just above the plasmon, is looked for only where the plasmon lies under 5 eV.", "At 633 nm, depending on the polarisation, it reflects 84% across c and 81% along c, a contrast of 3 points.", "The absorption of a small sphere of it in water has no strong, clear peak between 0.5 and 5 eV, but rises to 55 μm² per μm³ by 5 eV. The sphere's plasmon needs ε₁ near −3.5 and a small ε₂.", "From 0.85 eV to 1.57 eV, ε₁ is negative for one polarisation and positive for another. But to count as hyperbolic it has to be larger in size than ε₂ in both, and no such range is 0.05 eV wide. Within that stretch it comes nearest at 1.40 eV, where ε is −27 + 65i across c and 25 + 67i along c.", "The remaining notes are on the crystal's structure and ground state.", "The crystal's relaxation began in space group Cm with 5 atoms in the primitive cell, and ended within 0.03 Å of the higher symmetry of space group I4mm."]}, "run_times": {"this_property": ["r²SCAN single point with independent-particle optics (5 atoms, 600 k-points, 150-point k-mesh for the optics, 63 bands, k·p interpolation between the k-points): 78 s on 4 vCPUs (AMD EPYC)."]}}